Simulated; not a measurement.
{"formula": "RbCoF3", "space_group": "Pm-3m", "property": "the electronic and static permittivities, Born charges and optical vibrations at Γ", "method": {"name": "the dielectric response, starting from the crystal as relaxed in r²SCAN0", "program": "our DFT code", "run_in": "r²SCAN+U, with HSE06's ε∞", "as_run": ["A magnet's response isn't set up here in r²SCAN0, and r²SCAN gave no gap of 0.3 eV or more, so the crystal was relaxed again in r²SCAN+U, with a U of 2.3 eV on Co. Its cell is then 1.7% larger, with the space group Imma, and its gap on the k-mesh is 3.92 eV."], "in_general": "Perturbation theory gives the electronic permittivity and, except in most magnets, the Born charges. Where it can't take the ground state's functional, another stands in. Harmonic vibrations give the ions' part. Against measurements, r²SCAN's electronic permittivity was typically 5% off (HSE06's 2%), at worst 31% high or 66% low, and the top frequency 3%. Across 120 crystals, r²SCAN's static permittivity was typically 4% off below 20, and 21% above. Our DFT code gives the electrons' response and force constants. A repeat uses VASP. Our own scripts take slopes where runs give only forces or Berry phases, impose symmetry and sum rules, find the modes, and apply Gonze and Lee's formulas.", "caveats": ["Our DFT code calculated the vibrations at Γ and the Born charges in r²SCAN+U, from the forces and the Berry phases with atoms moved, for the relaxed crystal, in its magnetic order and averaged over that order's domains. Perturbation theory here doesn't take that functional with spin, so the electronic permittivity is HSE06's, on the same structure. In our tests HSE06's electronic permittivity was 5% below the measured one in MnO, and 7 to 25% below PBEsol+U's in four oxides.", "Those differ slightly, which adds to the error of any difference between the runs, and can by itself fail a check."]}, "notes": ["Our DFT code calculated the vibrations at Γ and the Born charges in r²SCAN+U, from the forces and the Berry phases with atoms moved, for the relaxed crystal, in its magnetic order and averaged over that order's domains. Perturbation theory here doesn't take that functional with spin, so the electronic permittivity is HSE06's, on the same structure. In our tests HSE06's electronic permittivity was 5% below the measured one in MnO, and 7 to 25% below PBEsol+U's in four oxides."], "structure": {"cell": {"a": 4.099}, "sites": [["Rb", "1a", 0, 0, 0], ["Co", "1b", 0.5, 0.5, 0.5], ["F", "3c", 0, 0.5, 0.5]], "relaxed_in": "r²SCAN0", "starting_structure": "a calculated one from the Materials Cloud three-dimensional crystals database, as copied in the data set Massive Atomic Diversity"}, "values": {"electronic_permittivity": "2.36 (in HSE06, on the structure from r²SCAN+U)", "static_permittivity": 6.2, "refractive_index": "1.538 (in HSE06, on the structure from r²SCAN+U)", "birefringence": "0.001 (in HSE06, on the structure from r²SCAN+U)", "lowest_optical_vibration_at_Γ_in_cm⁻¹": "104 (in r²SCAN+U)", "highest_vibration_at_Γ_without_the_longitudinal_shift_in_cm⁻¹": "500 (in r²SCAN+U)", "highest_vibration_at_Γ_with_the_longitudinal_shift_in_cm⁻¹": 500}, "notes_on_the_results": {"notes": ["A magnet's response isn't set up here in r²SCAN0, and r²SCAN gave no gap of 0.3 eV or more, so the crystal was relaxed again in r²SCAN+U, with a U of 2.3 eV on Co. Its cell is then 1.7% larger, with the space group Imma, and its gap on the k-mesh is 3.92 eV.", "Electronic permittivity ε∞, with the ions held: 2.37 along a, 2.36 along b and 2.36 along c, with a mean of 2.36. Well below the gap and above the vibrations, the mean gives a refractive index of 1.538, and the birefringence is 0.001.", "Born charges in e, as means over directions, with their range over an element's sites: Rb +1.26, Co +2.30, F −1.19.", "Static permittivity, with the ions free and the cell held: 5.95 along a, 6.19 along b and 6.48 along c, with a mean of 6.21. Of the 3.84 that the ions add to the mean, 0.82 comes from the vibration at 219 cm⁻¹ (kinetic energy 65% F and 34% Co), 0.69 from that at 225 cm⁻¹ (62% F and 37% Co) and 0.62 from that at 234 cm⁻¹ (72% F and 27% Co). The lowest vibration that adds 0.1 or more is at 124 cm⁻¹ (57% Rb, 28% Co and 15% F), and adds 0.29. The polar vibrations' mean frequency, weighted by what each adds and taken over inverse squares, is 196 cm⁻¹.", "Optical vibrations at Γ, without the longitudinal shift, run from 104 to 500 cm⁻¹, and number 27. The lowest one's kinetic energy is 99% Rb, and the highest one's 100% F. With the field that a long polar wave brings, the polar vibrations reach 480 cm⁻¹ at most, so the highest frequency is still the 500 of one that isn't polar.", "For comparison, the crystal was relaxed again and calculated wholly in PBEsol, with a U of 3.32 eV on Co. Its volume there is 1.0% smaller. That gives a mean electronic permittivity of 2.68 and a static one of 7.12, with the lowest vibration at 99 cm⁻¹."]}, "run_times": {"this_calculation": ["Our DFT code, r²SCAN relaxation, 2 runs (10 atoms, spin-polarised): 22 s (9×9×9 k-mesh, 2 steps) and 37 s (7×7×7 k-mesh, 5 steps) on 16 vCPUs (AMD EPYC).", "Our DFT code, r²SCAN+U single point (10 atoms, 4×4×4 k-mesh, spin-polarised): 19 s on 4 vCPUs (Intel Xeon).", "Our DFT code, r²SCAN+U search for the lowest filling of the orbitals, 3 runs (10 atoms, 16 k-points, spin-polarised, light settings): 11 to 90 s each on 4 vCPUs (Intel Xeon), summing to 2.3 min.", "Our DFT code, r²SCAN+U single point, 7 runs (10 atoms, spin-polarised): from 11 s (48 k-points, light settings) to 31 s (4×4×4 k-mesh) on 4 vCPUs (Intel Xeon), summing to 2.0 min.", "Our DFT code, r²SCAN+U relaxation (10 atoms, 4×4×4 k-mesh, spin-polarised, 6 steps): 33 s on 4 vCPUs (Intel Xeon).", "Our DFT code, r²SCAN+U relaxation, 2 runs (10 atoms, spin-polarised): 12 s (4×4×4 k-mesh, 4 steps) and 21 s (300 k-points, 2 steps) on 16 vCPUs.", "Our DFT code, r²SCAN+U single point with band energies, 2 runs (10 atoms, 300 k-points, spin-polarised): 17 s (bands at 228 k-points) and 69 s (bands at 43 k-points) on 16 vCPUs.", "Our DFT code, r²SCAN+U finite-difference Γ-point phonons with their ground state (10 atoms, 4×4×4 k-mesh, spin-polarised): 20 min on 16 vCPUs (Intel Xeon).", "Our DFT code, r²SCAN+U single point with Berry-phase polarisation, 16 runs (10 atoms, 4×4×4 k-mesh, spin-polarised): 83 s to 2.3 min each on 4 vCPUs (Intel Xeon), summing to 30 min.", "Our DFT code, HSE06 single point (10 atoms, 16 k-points, spin-polarised): 73 s on 16 vCPUs (AMD EPYC).", "Our DFT code, HSE06 DFPT permittivity and Born charges with their ground state (10 atoms, 16 k-points, spin-polarised): 4.5 min on 16 vCPUs (Intel Xeon).", "Our DFT code, PBEsol+U single point, 4 runs (10 atoms, spin-polarised): from 8 s (48 k-points, light settings) to 20 s (4×4×4 k-mesh) on 4 vCPUs (Intel Xeon), summing to 52 s.", "Our DFT code, PBEsol+U search for the lowest filling of the orbitals, 2 runs (10 atoms, 16 k-points, spin-polarised, light settings): 5 to 27 s each on 4 vCPUs (Intel Xeon).", "Our DFT code, PBEsol+U relaxation, 2 runs (10 atoms, spin-polarised): 6 s (4×4×4 k-mesh, 5 steps) and 12 s (300 k-points, 2 steps) on 16 vCPUs (AMD EPYC).", "Our DFT code, PBEsol+U single point with band energies, 3 runs (10 atoms, 300 k-points, spin-polarised): from 11 s (bands at 43 k-points) to 12 s (bands at 228 k-points) on 16 vCPUs (AMD EPYC), summing to 34 s.", "Our DFT code, PBEsol+U DFPT Γ-point phonons, permittivity and Born charges with their ground state (10 atoms, 4×4×4 k-mesh, spin-polarised): 2.6 min on 16 vCPUs (AMD EPYC).", "Together these used 11 vCPU-hours."]}}